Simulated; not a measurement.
{"formula": "Y2ZnS4", "space_group": "Fd-3m", "property": "spin–orbit splittings at the band edges", "method": {"name": "r²SCAN with spin–orbit coupling", "program": "dft", "known_error": "In our tests on 11 semiconductors with no atom heavier than tellurium, r²SCAN's split-off energies were typically 5% under the measured ones (in Carrier and Wei, arXiv:cond-mat/0403409), while its gaps are usually too narrow, and its spin splittings have had only one test against measurement (Sakano et al., arXiv:1205.3005)."}, "notes": ["The bands, and so the gap, were made self-consistent with spin–orbit coupling, with no atom moved.", "The crystal has an inversion, which with time reversal keeps every level twofold, so no band's spins are split.", "The remaining notes are on the crystal's structure and ground state.", "A real form can lie above another if it is made at high pressure or temperature. DFT can also misrank two forms, as r²SCAN puts rutile above anatase, and hcp Co above bcc."], "caution": "The crystal's structure or ground state is in some doubt; see the notes after the results.", "values": {"r²SCAN_gap_without_the_coupling_eV": 1.09, "r²SCAN_gap_with_the_coupling_eV": 1.06, "valence_top_at": "Γ", "conduction_bottom_at": "Γ", "valence_split_off_energy_eV": 0.094, "valence_spin_splitting_meV": 0, "valence_spin_splitting_coefficient_α_eV_Å": 0, "conduction_spin_splitting_meV": 0, "conduction_spin_splitting_coefficient_α_eV_Å": 0}, "structure": {"origin_choice": 2, "cell": {"a": 10.974}, "sites": [["Y", "16c", 0, 0, 0], ["Zn", "8b", 0.375, 0.375, 0.375], ["S", "32e", 0.2489, 0.2489, 0.2489]], "relaxed_in": "r²SCAN", "starting_structure": "a calculated one from the Materials Project"}, "ground_state": {"method": "r²SCAN", "program": "dft", "energy_above_hull_meV_per_atom": 59, "magnetic_order": "none"}, "notes_on_the_results": {"notes": ["Without the coupling, the valence edge at Γ is a threefold level. With it, the edge there is fourfold, counting spins, and a twofold level lies 94 meV lower, which is the split-off energy.", "Without the coupling, the conduction edge isn't a threefold level that lies clear of the other bands, so it gets no split-off energy.", "The remaining notes are on the crystal's structure and ground state.", "Another structure of this formula, one from the Materials Project in space group Pnma, lies 42 meV per atom below the crystal.", "At its size, the gap in r²SCAN is typically 20 to 40% too narrow, by our tests, and can be under half the real one."]}, "run_times": {"this_property": ["r²SCAN+SOC single point with band energies (14 atoms, 3×3×3 k-mesh, with a search for the band edges over many further k-points): 6 s on 16 vCPUs (AMD EPYC)."]}}